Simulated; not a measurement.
{"formula": "Cs3Cr2Br9", "space_group": "P6_3/mmc", "property": "surface energy and band edges", "of": {"face": "(1 0 -1 1)", "termination": "Br, with Cs at 0.94 Å beneath it as cut"}, "method": {"name": "r²SCAN+U+rVV10 (U = 1 eV on Cr) on a slab, with HSE06 for the band edges that are marked so", "program": "dft", "known_error": "Magnets with a gap are untested, and on ten faces of other crystals ionisation energies were on average 0.8 eV too low in r²SCAN and 0.4 eV off in HSE06, and up to 1.7 and 1.1 too low. No slab in those tests had a U."}, "notes": ["The slab was started in the crystal's magnetic order, and no other was tried at the face.", "The band edges are the crystal's own, and leave out the face's states in the gap.", "The moments are sizes, for each element's outermost atoms, however deep those lie. Each is within a sphere whose radius is about 0.4 of its atom's shortest bond, so a change in that bond at the face changes the value by that alone.", "The cut isn't flat, but goes round some atoms.", "The cut breaks 17.6 Cs–Br (3.74 to 3.99 Å) bonds per nm², for the two new faces together.", "With a U, the d or f electrons at a face may have several states, and no other was sought.", "The slab is bare and stoichiometric. A learned potential (PET-OMat) chose its cut and starting positions, from which r²SCAN+U+rVV10 relaxed it, with its middle held. A reconstruction may have been missed.", "The remaining notes are on the crystal's structure and ground state.", "In our tests on five chlorides and bromides, the gap in r²SCAN with a U was up to 1.5 eV too narrow.", "r²SCAN+U+rVV10 can choose the wrong magnetic order, or give one to a crystal that really has none."], "structure": {"cell": {"a": 7.481, "c": 18.653}, "sites": [["Cs", "2b", 0, 0, 0.25], ["Cs", "4f", "1/3", "2/3", 0.076], ["Cr", "4f", "1/3", "2/3", 0.6605], ["Br", "6h", 0.5124, 0.0248, 0.25], ["Br", "12k", 0.174, 0.348, 0.5895]], "relaxed_in": "r²SCAN+U+rVV10 (U = 1 eV on Cr)", "starting_structure": "a measured one from the Crystallography Open Database", "slab": {"atoms": 168, "thickness_A": 18.4, "surface_cell": {"a": 14.96, "b": 20.1, "gamma": 79.3}}}, "values": {"surface_energy_J_per_m2": 0.24, "ionisation_energy_eV": 6.15, "electron_affinity_eV": 4.08, "ionisation_energy_hse06_eV": 6.61, "electron_affinity_hse06_eV": 3.65, "gap_at_face_eV": 1.65, "filled_surface_states_above_valence_top_eV": 0.27, "empty_surface_states_below_conduction_bottom_eV": 0.15, "tensile_surface_stress_averaged_over_directions_N_per_m": 0.0, "outer_atoms_move_out_from_slab_middle_A": {"Br": -0.03}, "moment_within_spheres_of_topmost_atoms_μB": {"Cr": 2.86}, "their_moment_within_spheres_in_the_crystal_μB": {"Cr": 2.87}}, "ground_state": {"method": "r²SCAN+U+rVV10", "program": "dft", "energy_above_hull_meV_per_atom": 0, "magnetic_order": "antiferromagnetic"}, "run_times": {"this_property": ["The learned potential PET-OMat, first guess at the structure, which DFT may not use (56 atoms): 9 s on 4 vCPUs (Intel Xeon).", "The learned potential PET-OMat, screening and relaxations of candidate slabs, 5 runs: from 12 s (at most 96 atoms) to 11 min (at most 200 atoms, 7 faces) on 16 vCPUs (AMD EPYC), summing to 19 min.", "r²SCAN+U+rVV10 relaxation in a fixed cell, 6 runs (spin-polarised, cell with vacuum): from 51 s (56 atoms, 3 k-points, 4 steps) to 5.7 min (112 atoms, 2 k-points, 6 steps) on 16 vCPUs (AMD EPYC), summing to 16 min.", "r²SCAN+U+rVV10 relaxation in a fixed cell, 2 runs (168 atoms, spin-polarised, cell with vacuum): 3.4 min (2 k-points, 5 steps) and 6.2 min (4 k-points, 4 steps) on 32 vCPUs (AMD EPYC).", "r²SCAN+U+rVV10 single point, 15 runs (spin-polarised): from 22 s (56 atoms, 8 k-points) to 4.4 min (112 atoms, 6 k-points, cell with vacuum) on 16 vCPUs, summing to 25 min.", "r²SCAN+U+rVV10 single point (168 atoms, 4 k-points, spin-polarised, cell with vacuum): 3.6 min on 32 vCPUs (AMD EPYC).", "r²SCAN+U+rVV10 single point with band energies, 4 runs (spin-polarised): from 27 s (56 atoms, 6 k-points, bands at 1 k-point) to 12 min (168 atoms, 2 k-points, bands at 10 k-points, cell with vacuum) on 16 vCPUs (AMD EPYC), summing to 22 min.", "r²SCAN+U+rVV10 single point with band energies (168 atoms, 4 k-points, bands at 10 k-points, spin-polarised, cell with vacuum): 8.0 min on 32 vCPUs (AMD EPYC).", "HSE06 single point with band energies (56 atoms, 4 k-points, bands at 1 k-point, spin-polarised): 2.5 min on 32 vCPUs (AMD EPYC).", "HSE06 single point, 4 runs (spin-polarised, cell with vacuum): from 2.5 min (56 atoms, 2 k-points) to 19 min (112 atoms, 2 k-points) on 16 vCPUs (AMD EPYC), summing to 32 min.", "Together these used 43 vCPU-hours.", "These runs were for 4 cuts of its faces together."]}}